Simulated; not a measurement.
{"subject": "Si₃Ge with In on 0.521% of the Si sites (1.9×10²⁰ cm⁻³)", "series": ["Dopants on 0.521% of the Si sites of Si₃Ge (1.9×10²⁰ cm⁻³)", "In on Si in Si₃Ge"], "host": {"name": "Si₃Ge", "space_group": "P-4m2", "conventional_vectors_ang": {"a": [0.0, -3.886, 0.0], "b": [3.886, 0.0, 0.0], "c": [0.0, 0.0, 5.493]}, "about": "Its lattice was relaxed beforehand in our DFT code, with r²SCAN. It's an ordered model of an alloy whose real crystals are usually disordered.", "conduction_edge_at": "M", "valence_edge_at": "Γ"}, "cell": {"about": "One neutral dopant in a periodic cell with the undoped lattice, so the dopants form an ordered array, all of them substitutional, with no pairs, clusters or compensating defects. It doesn't show whether so much can be dissolved, or how much of it would be active in a real sample. In particular, one neutral dopant can't form a negative DX centre by taking another's electron.", "formula": "Ge64Si191In", "nearest_dopants_apart_ang": 19.0, "vectors_ang": [[0.0, 15.542, 10.985], [15.542, 0.0, -10.985], [0.0, 15.542, -10.985]]}, "structure": {"method": "r²SCAN in VASP 6.6.1 (our patched build), on a k-mesh of 3×3×3, through Γ, with our own optimiser. PBEsol first relaxed 12 starts with no symmetry in a cell of 64 atoms: the dopant on each of the 2 distinct sites, and on the best one or two, with its neighbours moved out or in, with a bond broken in either of two ways, and shaken. r²SCAN then relaxed the lowest few there, each with the symmetry that it nearly had, and the best once more with no symmetry and a bond stretched. The lowest, and up to three others that might be lower at this concentration, were then relaxed in this cell. A form with less symmetry is taken only if it's lower by about 0.03 eV. In r²SCAN, a dopant whose valence differs from the replaced atom's began with a moment, and unless one is given lost it, or was lower without it. A hybrid's own relaxation, which wasn't run, might trap a carrier that this leaves free.", "site": "Si 2g, beside 2 Si and 2 Ge", "point_group": "mm2", "keeps_the_site's_symmetry": true, "dopant's_move_ang": 0.02, "bonds_ang": ["Si 2.522", "Si 2.522", "Ge 2.554", "Ge 2.554"], "the_replaced_atom's_bonds_ang": ["Si 2.362", "Si 2.362", "Ge 2.396", "Ge 2.396"], "atoms_near_the_dopant_ang": ["In 0.000 0.000 0.000", "Si 2.090 0.000 1.412", "Si -2.090 0.000 1.412", "Ge 0.000 -2.056 -1.515", "Ge 0.000 2.056 -1.515", "Si 1.978 -1.951 2.693", "Si -1.978 1.951 2.693", "Si 1.978 1.951 2.693", "Si -1.978 -1.951 2.693", "Si 0.000 3.916 -0.040", "Si 0.000 -3.917 -0.040", "Si 3.937 0.000 -0.012", "Si -3.937 0.000 -0.012", "Si -1.952 -1.971 -2.857", "Si 1.952 -1.971 -2.857", "Si -1.952 1.971 -2.857", "Si 1.952 1.971 -2.857"], "other_forms": [{"energy_over_it_eV": 0.18, "site": "Si 1c, beside 4 Si", "point_group": "-42m", "keeps_the_site's_symmetry": true, "dopant's_move_ang": 0.0, "bonds_ang": ["Si 2.522", "Si 2.522", "Si 2.522", "Si 2.522"]}], "notes": ["Another site or form lies close, and the other methods might prefer it."]}, "lattice_strain": {"method": "r²SCAN in VASP 6.6.1 (our patched build): the doped cell's stress, less the undoped cell's and corrected for the plane waves' cutoff and the forces left on its atoms, over the host's stiffness. This is the strain that would free the cell, to first order, averaged over the dopant's orientations. It includes the free carriers' own effect. The bands below are at the undoped lattice, and the gap's further change is the undoped host's under this strain, in r²SCAN.", "known_error": "Against measured lattices, for 17 dopants in Si, Ge, diamond, GaAs, GaSb and two oxides, the median error in the strain over the dopants' density was 0.25 Å³, or 9%, with every sign right, which passed our check. In those oxides, Nb's in SrTiO₃ was 1% too large, and Sn's in In₂O₃ 37% too small. It has no layered host.", "mean_linear_strain_percent": 0.073, "by_axis_percent": {"across c": 0.069, "along c": 0.082}, "linear_strain_over_the_dopants'_density_ang3": 3.88, "gap's_further_change_eV": 0.004}, "bands": {"method": "Each method is a self-consistent run in VASP 6.6.1 (our patched build) on the structure above, with a Gaussian smearing of 0.08 eV and no spin–orbit coupling. Our own script unfolds its orbitals by projecting them on the host's Bloch states. A doped cell's band edge is where most of the weight of the host's edge state has gone, so the dopant's own states may lie in the gap beyond it. Where the dopant splits degenerate states, an edge or valley is the mean of those that fold onto one k-point of the cell. Changes are from the same cell with no dopant, and an edge's own shift is against the mean potential at the cores of the host's atoms beyond the dopant's neighbours. A share on an atom is that of the weight within all the atoms' spheres. Carriers count as free where over half of their orbital (or 35%, if that gives a whole number of them) lies on the host's few states nearest the edge, or nearly all on its nearest dozen, and the edge itself holds some. Two filled orbitals that share one such state evenly count as one. The plane waves reach 330 eV, with the PAW files Ge_GW, In_d_GW and Si_GW. The undoped host's Fermi surface for that many carriers comes from fine k-meshes of its primitive cell, in the same method, at 0 K, and gives the rigid bands' values. The unfolded band's shift and slope at 4 pairs of k-points then give the values with the dopant, and those with the same carriers in a uniform background in its place. Those points lie away from the array's Bragg planes, on HSE06's surface for the nearest of 0.5, 1, 2 or 3 carriers in the cell. An ordered array also slows an orbital just by mixing in the host's states that it folds nearby, as a random alloy wouldn't. So the slope is divided by that which the same mixture of up to 14 of the nearest would have in the rigid bands. The Fermi level and the edges keep the array's repulsion between those states, except among nearly level ones, whose mean is taken. The optical mass is ne²/ε₀ωp², with ωp unscreened, so a measured plasma edge lies lower by about √ε∞. It has no enhancement by phonons. None of these functionals has the carriers' dynamical screening, which narrows a real doped crystal's gap, and only the hybrid has part of their exchange. The array folds host states near the valence edge onto each other, and the dopant's self-consistent potential mixes them. The scattering potential is the root-mean-square matrix element between those that first become nearly level, about 0.08 eV from the edge and 0.40 Å⁻¹ apart, times the cell's volume. Where a second band is nearly level at the same wavevector, the mean includes the element with it too, which may be zero by symmetry. In the Born approximation the rate of scattering between them goes as its square. It isn't a mobility, and says nothing of scattering between other states. It's left out where the dopant mixes them strongly with further levels.", "known_error": "The masses missed our check against measured plasma energies: for 10 pairs of host and dopant, HSE06's median error was 32%, and the meta-GGAs' 19 to 34%. In HSE06, Mo in In₂O₃ got no mass, and counts as a miss. P in Ge was within 1%, Sn in In₂O₃ about 10% too light, C in GaAs 45% too heavy, and Nb in SrTiO₃ 65% too light. Two labs' masses for Al in ZnO themselves differ by a factor of 1.8. The rise of the absorption edge, or of the Fermi level over the valence edge, missed our check: for 10 donors in oxides and GaN, HSE06's was always above the measured one, by a median of 0.24 eV, or 82%, and the meta-GGAs' by 0.23 to 0.29 eV. It had the right order in 39 of the 41 pairs of one lab's samples that differ by over 0.05 eV. The gap's narrowing by carriers missed our check: for Si in β-Ga₂O₃ and Zn in GaAs, HSE06 gave only about 12% of that inferred from measurements, and the meta-GGAs about 5%. In our tests on F in ZnO and Al in Si, a cutoff of 620 eV with finer grids moved the meta-GGAs' change of gap, Fermi level and mass by at most 1%. For Al in 54 atoms of Si, a finer k-mesh moved HSE06's by 3%, 1% and under 1%. The array's shape matters. For 147 dopants in two shapes of cell, scaled to one concentration, r²SCAN's change of gap differed by a median of 0.012 eV (28% of it), and for one in ten by over 0.04 eV, or more than its own size. Between two shapes of cell, for 120 donors and acceptors in r²SCAN, the dopant's effect on the Fermi level differed by a median of 0.006 eV (2% of its depth), and for one in ten by over 0.04 eV (9%). Its effect on the mass differed by under 4% of the mass for nine in ten.", "r²SCAN, a meta-GGA": {"k_mesh": "3×3×3, through Γ", "spin": "It was run without spin.", "outcome": "Each dopant gives 1 free hole to the host's valence band, or 1.9×10²⁰ cm⁻³.", "undoped_gap_eV": 0.553, "gap_change_eV": -0.059, "conduction_edge": {"shift_eV": 0.012, "weight_kept_percent": 99, "on_the_dopant_percent": 0.3}, "valence_edge": {"shift_eV": 0.071, "weight_kept_percent": 83, "on_the_dopant_percent": 3.5, "split_between": [{"shift_eV": -0.194, "weight_percent": 16}, {"shift_eV": 0.071, "weight_percent": 83}]}, "next_valleys": [{"band": "conduction", "at": "0.33 of the way from Γ to Z", "from_the_edge_when_undoped_eV": 0.189, "change_eV": 0.003}], "free_holes": {"with_the_dopant": {"fermi_level_below_the_valence_edge_eV": 0.093, "fermi_level_below_the_conduction_edge_eV": 0.586, "optical_mass_in_electron_masses": 0.333, "unscreened_plasma_energy_eV": 0.884}, "undoped_in_a_uniform_background": {"gap_change_eV": 0.004, "fermi_level_below_the_valence_edge_eV": 0.124, "optical_mass_in_electron_masses": 0.308, "unscreened_plasma_energy_eV": 0.918}, "undoped_with_rigid_bands": {"fermi_level_below_the_valence_edge_eV": 0.124, "optical_mass_in_electron_masses": 0.308, "optical_mass_by_axis": {"across c": 0.31, "along c": 0.304}, "unscreened_plasma_energy_eV": 0.919, "states_at_the_fermi_level_per_eV_cm3": 2.6e+21}, "rigid_bands'_change_with_spin_orbit_coupling": {"fermi_level's_depth_eV": 0.035, "optical_mass_percent": 14}}, "band_at_the_fermi_surface": {"slope_over_the_undoped_band's": 0.93, "at_each_pair_of_k_points": [0.93, 0.94, 0.92, 0.92], "with_only_the_seven_nearest_put_down_to_the_array": 0.92, "with_the_array's_own_slowing": 0.86, "weight_kept_percent": 63, "on_the_dopant_percent": 5.2, "mostly_in_its_shell": "p", "on_the_replaced_atom_when_undoped_percent": 0.3}, "scattering_potential_for_holes_eV_ang3": 340.0, "notes": ["The dopant's effect on the Fermi level's depth is uncertain. Against the uniform background it's -0.03 eV by the sampled k-points, but +0.01 eV by the two cells' own k-meshes, of a depth of 0.09 eV.", "The mass with the dopant is rough, and may change much with the cell, since the band keeps only 63% of its weight at the sampled k-points."]}, "TASK, a meta-GGA made for band gaps": {"k_mesh": "3×3×3, through Γ", "spin": "It was run without spin.", "outcome": "Each dopant gives 1 free hole to the host's valence band, or 1.9×10²⁰ cm⁻³.", "undoped_gap_eV": 0.757, "gap_change_eV": -0.064, "conduction_edge": {"shift_eV": 0.013, "weight_kept_percent": 99, "on_the_dopant_percent": 0.3}, "valence_edge": {"shift_eV": 0.077, "weight_kept_percent": 84, "on_the_dopant_percent": 3.3, "split_between": [{"shift_eV": -0.225, "weight_percent": 15}, {"shift_eV": 0.077, "weight_percent": 84}]}, "next_valleys": [{"band": "conduction", "at": "0.33 of the way from Γ to Z", "from_the_edge_when_undoped_eV": 0.254, "change_eV": 0.002}], "free_holes": {"with_the_dopant": {"fermi_level_below_the_valence_edge_eV": 0.103, "fermi_level_below_the_conduction_edge_eV": 0.796, "optical_mass_in_electron_masses": 0.303, "unscreened_plasma_energy_eV": 0.926}, "undoped_in_a_uniform_background": {"gap_change_eV": 0.004, "fermi_level_below_the_valence_edge_eV": 0.138, "optical_mass_in_electron_masses": 0.28, "unscreened_plasma_energy_eV": 0.964}, "undoped_with_rigid_bands": {"fermi_level_below_the_valence_edge_eV": 0.138, "optical_mass_in_electron_masses": 0.28, "optical_mass_by_axis": {"across c": 0.282, "along c": 0.276}, "unscreened_plasma_energy_eV": 0.964, "states_at_the_fermi_level_per_eV_cm3": 2.3e+21}}, "band_at_the_fermi_surface": {"slope_over_the_undoped_band's": 0.92, "at_each_pair_of_k_points": [0.93, 0.94, 0.92, 0.91], "with_only_the_seven_nearest_put_down_to_the_array": 0.92, "with_the_array's_own_slowing": 0.86, "weight_kept_percent": 64, "on_the_dopant_percent": 5.1, "mostly_in_its_shell": "p", "on_the_replaced_atom_when_undoped_percent": 0.3}, "scattering_potential_for_holes_eV_ang3": 380.0, "notes": ["The dopant's effect on the Fermi level's depth is uncertain. Against the uniform background it's -0.04 eV by the sampled k-points, but +0.00 eV by the two cells' own k-meshes, of a depth of 0.10 eV.", "The mass with the dopant is rough, and may change much with the cell, since the band keeps only 64% of its weight at the sampled k-points."]}, "LAK, a meta-GGA made for gaps and bonding": {"k_mesh": "3×3×3, through Γ", "spin": "It was run without spin.", "outcome": "Each dopant gives 1 free hole to the host's valence band, or 1.9×10²⁰ cm⁻³.", "undoped_gap_eV": 0.929, "gap_change_eV": -0.075, "conduction_edge": {"shift_eV": 0.012, "weight_kept_percent": 99, "on_the_dopant_percent": 0.3}, "valence_edge": {"shift_eV": 0.087, "weight_kept_percent": 77, "on_the_dopant_percent": 4.5, "split_between": [{"shift_eV": -0.179, "weight_percent": 21}, {"shift_eV": 0.087, "weight_percent": 77}]}, "next_valleys": [{"band": "conduction", "at": "0.33 of the way from Γ to Z", "from_the_edge_when_undoped_eV": 0.156, "change_eV": 0.003}], "free_holes": {"with_the_dopant": {"fermi_level_below_the_valence_edge_eV": 0.074, "fermi_level_below_the_conduction_edge_eV": 0.927, "optical_mass_in_electron_masses": 0.366, "unscreened_plasma_energy_eV": 0.843}, "undoped_in_a_uniform_background": {"gap_change_eV": 0.004, "fermi_level_below_the_valence_edge_eV": 0.12, "optical_mass_in_electron_masses": 0.321, "unscreened_plasma_energy_eV": 0.899}, "undoped_with_rigid_bands": {"fermi_level_below_the_valence_edge_eV": 0.12, "optical_mass_in_electron_masses": 0.321, "optical_mass_by_axis": {"across c": 0.322, "along c": 0.318}, "unscreened_plasma_energy_eV": 0.899, "states_at_the_fermi_level_per_eV_cm3": 2.6e+21}}, "band_at_the_fermi_surface": {"slope_over_the_undoped_band's": 0.88, "at_each_pair_of_k_points": [0.88, 0.89, 0.87, 0.87], "with_only_the_seven_nearest_put_down_to_the_array": 0.87, "with_the_array's_own_slowing": 0.8, "weight_kept_percent": 54, "on_the_dopant_percent": 7.0, "mostly_in_its_shell": "p", "on_the_replaced_atom_when_undoped_percent": 0.3}, "scattering_potential_for_holes_eV_ang3": 410.0, "notes": ["The dopant's effect on the Fermi level's depth is uncertain. Against the uniform background it's -0.05 eV by the sampled k-points, but -0.00 eV by the two cells' own k-meshes, of a depth of 0.07 eV.", "The mass with the dopant is rough, and may change much with the cell, since the band keeps only 54% of its weight at the sampled k-points."]}, "no_result": {"HSE06": "It wasn't run in this cell."}, "agreement": "The methods agree on the number of free carriers. At the undoped lattice the gap narrows in r²SCAN, TASK and LAK. Against the rigid bands', the optical mass changes by no more than 8% in r²SCAN, and rises in TASK and LAK. That difference may be due to the correction for the array, rather than to the functionals."}, "run_times": ["PBEsol relaxation of a doped cell in VASP, 12 runs (64 atoms): 176 to 537 s each on 8 vCPUs (AMD EPYC, Intel Xeon).", "r²SCAN relaxation of a doped cell in VASP, 4 runs (64 to 256 atoms): 650 to 8,737 s each on 32 vCPUs (AMD EPYC, Intel Xeon).", "r²SCAN relaxation of a doped cell in VASP (64 atoms): 472 s on 16 vCPUs (AMD EPYC).", "r²SCAN bands of the doped cell in VASP (256 atoms): 9,532 s on 32 vCPUs (AMD EPYC).", "r²SCAN bands of the undoped cell in VASP (256 atoms): 4,386 s on 32 vCPUs (AMD EPYC).", "r²SCAN bands of the undoped cell with carriers in a uniform background in VASP (256 atoms): 5,598 s on 32 vCPUs (AMD EPYC).", "TASK bands of the doped cell in VASP (256 atoms): 6,710 s on 32 vCPUs (AMD EPYC).", "TASK bands of the undoped cell in VASP (256 atoms): 4,530 s on 32 vCPUs (Intel Xeon).", "TASK bands of the undoped cell with carriers in a uniform background in VASP (256 atoms): 5,767 s on 32 vCPUs (AMD EPYC).", "LAK bands of the doped cell in VASP (256 atoms): 8,101 s on 32 vCPUs (AMD EPYC).", "LAK bands of the undoped cell in VASP (256 atoms): 6,159 s on 32 vCPUs (Intel Xeon).", "LAK bands of the undoped cell with carriers in a uniform background in VASP (256 atoms): 5,829 s on 32 vCPUs (Intel Xeon).", "r²SCAN stress of the doped cell in VASP (256 atoms): 8,675 s on 32 vCPUs (Intel Xeon).", "r²SCAN stress of the undoped cell in VASP (256 atoms): 7,650 s on 32 vCPUs (AMD EPYC)."]}